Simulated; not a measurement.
{"formula": "SrCaCdAs2", "space_group": "Cmc2_1", "property": "Bader charges", "method": {"name": "r²SCAN+rVV10, with Bader's analysis of the density", "program": "our DFT code", "known_error": "In our tests on over 100 crystals, our DFT code's and VASP's mean charges of an element differed by 0.01 e in the median, and by about 0.3 e at most, in perchlorates, where our DFT code's match a calculation with all the electrons."}, "notes": ["Sites are numbered by element in the order of the structure's list, and are given only where an element's atoms differ by 0.05 e or more.", "A Bader charge is not an oxidation state: in a salt it's usually smaller, and in an alloy it also counts how the atoms share the space.", "Our own script averages the atoms' charges, and gives any maximum of the density on a bond between two like atoms of a non-metal or metalloid to those atoms.", "The remaining notes are on the crystal's structure and ground state.", "The gap in r²SCAN+rVV10 is typically 20 to 30% too narrow, by our tests."], "structure": {"cell": {"a": 4.375, "b": 17.137, "c": 7.018}, "sites": [["Sr", "4a", 0, 0.1983, 0], ["Ca", "4a", 0, 0.0275, 0.317], ["Cd", "4a", 0, 0.4022, 0.1484], ["As", "4a", 0, 0.1736, 0.5344], ["As", "4a", 0, 0.4402, 0.5297]], "relaxed_in": "r²SCAN+rVV10", "starting_structure": "a calculated one, made by putting other elements into a structure from the Materials Project or the Crystallography Open Database and relaxing it with the learned potential PET-OMat"}, "values": {"mean_charges_e": {"Sr": 1.44, "Ca": 1.4, "Cd": 0.25, "As": -1.55}, "charges_of_unlike_sites_e": {"As1": -1.49, "As2": -1.61}, "mean_basin_volumes_Å3": {"Sr": 20.8, "Ca": 14.1, "Cd": 22.4, "As": 37.1}}, "ground_state": {"method": "r²SCAN+rVV10", "program": "our DFT code", "energy_above_hull_meV_per_atom": 0, "magnetic_order": "none"}, "run_times": {"this_property": ["Our DFT code, r²SCAN+rVV10 single point with Bader charges (10 atoms, 162 k-points): 77 s on 4 vCPUs (Intel Xeon)."]}}